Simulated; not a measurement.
{"formula": "HfCr6Ga6", "space_group": "Imm2", "property": "relaxed structure and formation energy", "method": {"name": "r²SCAN", "program": "dft", "known_error": "On magnetic metals in our tests, it missed measured formation enthalpies by 0.08 eV per atom and volumes by 2% on average. Its competing phases and elements may have used any of our builds. Put on one zero, their energies agreed within 0.13 meV per atom in nine of ten, but about one magnetic run in fifty ended in another state."}, "notes": ["A learned potential took the relaxation's first steps, and DFT finished it. No distortion of lower symmetry was looked for, except any that an order of spins or orbitals brings, so the crystal may be unstable against one.", "The values with spin–orbit coupling rest on a further run, with no atom moved and the spins started along c. All the others leave it out.", "The hull is built from a list of measured and predicted phases of these elements, in the same method. Most of those were relaxed by a learned potential and then loosely by DFT, which in a few left the potential's cell as it was.", "In our tests the cohesive energies of 22 transition metals missed by 0.4 eV per atom on average, and a compound carries its elements' errors in proportion.", "The states at the Fermi level are averaged over about 0.1 eV.", "A label such as Cr1 counts that element's sites, in the structure's order.", "Our list of phases has no other structure of this formula, so none was compared.", "r²SCAN puts the magnetic metals Cr, Fe and Co too low in energy beside many of their compounds, so one that has been made can seem unstable, most of all where that element is among its competing phases. In our tests, the formation energies of CoSb, Co₂P, Zr₂Co, HfCo₂, FeGe, FeSi and Cr₃Si lay about 0.1 to 0.2 eV per atom above measured ones, but those of Pt's alloys with Cr or Fe (CrPt₃, FePt, FePt₃ and Fe₃Pt) lay about as far below.", "r²SCAN can give a metal moments that are too large, or that the real one lacks, and can choose the wrong order.", "r²SCAN's large moments on Cr made several metals' volumes over 5% too large in our tests."], "structure": {"cell": {"a": 8.618, "b": 8.987, "c": 5.204}, "sites": [["Hf", "2a", 0, 0, 0], ["Cr", "4c", 0.244, 0, 0.4614], ["Cr", "8e", 0.2439, 0.2591, 0.7597], ["Ga", "4c", 0.3313, 0, 0.9713], ["Ga", "4d", 0, 0.168, 0.4964], ["Ga", "4d", 0, 0.3391, 0.0332]], "relaxed_in": "r²SCAN", "before_relaxation": {"source": "a calculated one from the Alexandria database", "space_group": "Immm", "cell": {"a": 5.018, "b": 8.597, "c": 8.599}, "sites": [["Hf", "2a", 0, 0, 0], ["Cr", "4j", 0.5, 0, 0.2436], ["Cr", "8k", 0.25, 0.25, 0.25], ["Ga", "4g", 0, 0.341, 0], ["Ga", "4h", 0, 0.3236, 0.5], ["Ga", "4i", 0, 0, 0.3218]]}}, "values": {"formation_energy_eV_per_atom": -0.101, "energy_above_hull_meV_per_atom": 97, "cohesive_energy_eV_per_atom": 3.51, "band_gap_eV": 0.0, "states_at_fermi_level_per_eV_per_atom": 0.44, "unenhanced_sommerfeld_coefficient_mJ_per_K2_per_mol_of_atoms": 1.03, "density_g_per_cm3": 7.49, "volume_Å3_per_atom": 15.5, "magnetic_order": "antiferromagnetic", "kind_of_order_is_decided_in_this_method": true, "net_moment_μB_per_formula_unit": 0.0, "formation_energy_with_spin_orbit_eV_per_atom": -0.1, "band_gap_with_spin_orbit_eV": 0.0, "states_at_fermi_level_with_spin_orbit_per_eV_per_atom": 0.44, "dimensions_of_bonding": 3, "is_polar": true, "nearest_neighbours_Å": {"Cr–Cr": 2.41, "Cr–Ga": 2.59, "Hf–Ga": 2.86}, "neighbours": {"Hf": "8 Ga at 2.86 to 3.05 Å and 10 Cr (2 at 3.19, 4 at 3.37 and 4 at 3.38 Å)", "Cr1": "4 Cr (2 at 2.41 and 2 at 2.80 Å), 6 Ga (2 at 2.59, 3 at 2.66 and 1 at 2.76 Å) and 1 Hf at 3.19 Å", "Cr2": "4 Cr (1 at 2.41, 2 at 2.61 and 1 at 2.80 Å), 6 Ga at 2.61 to 2.71 Å and 2 Hf at 3.37 and 3.38 Å [distorted icosahedron]", "Ga1": "6 Cr at 2.66 to 2.76 Å, 1 Hf at 2.86 Å and 5 Ga (1 at 2.91, 2 at 3.07 and 2 at 3.32 Å)", "Ga2": "6 Cr (2 at 2.59, 2 at 2.61 and 2 at 2.64 Å), 5 Ga at 2.86 to 3.32 Å and 2 Hf at 2.99 and 3.02 Å", "Ga3": "6 Cr (2 at 2.64, 2 at 2.65 and 2 at 2.66 Å), 5 Ga at 2.86 to 3.19 Å and 1 Hf at 3.05 Å"}, "lowest_mixture_of_other_formulas": [{"formula": "CrGa", "space_group": "P4/mmm", "share_of_atoms": 0.615, "formation_energy_eV_per_atom": -0.126, "structure_is_by_analogy": true}, {"formula": "Cr4Ga", "space_group": "I4/m", "share_of_atoms": 0.192, "formation_energy_eV_per_atom": -0.062, "structure_is_from": "Alexandria"}, {"formula": "Hf2Ga3", "space_group": "Fdd2", "share_of_atoms": 0.192, "formation_energy_eV_per_atom": -0.561, "structure_is_from": "the Materials Project"}], "energy_above_that_mixture_meV_per_atom": 97}, "notes_on_the_results": {"notes": ["The crystal's relaxation began in space group Immm with 13 atoms in the primitive cell, and didn't keep that symmetry.", "The formation energy is relative to hcp Hf, antiferromagnetic bcc Cr and α-Ga."]}, "run_times": {"relaxation_and_ground_state": ["The learned potential PET-OMat, first guess at the structure, which DFT may not use (13 atoms): 14 s on 4 vCPUs (AMD EPYC).", "r²SCAN single point, 2 runs (13 atoms, 45 k-points, spin-polarised): 52 to 92 s each on 4 vCPUs (Intel Xeon).", "r²SCAN single point, 11 runs (spin-polarised): from 14 s (13 atoms, 256 k-points, light settings) to 5.1 min (26 atoms, 128 k-points, light settings) on 16 vCPUs, summing to 21 min.", "r²SCAN single point (13 atoms, 256 k-points, spin-polarised, light settings): 3.4 min on 32 vCPUs (AMD EPYC).", "r²SCAN relaxation, 2 runs (13 atoms, spin-polarised): 2.0 min (256 k-points, 5 steps) and 2.1 min (180 k-points, 8 steps) on 16 vCPUs (AMD EPYC).", "r²SCAN single point (13 atoms, 256 k-points, light settings): 30 s on 4 vCPUs (Intel Xeon).", "r²SCAN single point, 31 runs (spin-polarised): from 8 s (13 atoms, 256 k-points, light settings) to 2.2 min (26 atoms, 128 k-points, light settings) on 16 vCPUs, summing to 18 min.", "r²SCAN relaxation, 12 runs (spin-polarised): from 11 s (13 atoms, 180 k-points, 5 steps) to 84 s (13 atoms, 256 k-points, 11 steps) on 16 vCPUs, summing to 7.5 min.", "r²SCAN single point with band energies (26 atoms, 224 k-points, bands at 135 k-points, spin-polarised): 1.7 min on 16 vCPUs (AMD EPYC).", "r²SCAN single point with density of states (26 atoms, 54 k-points, 432-point k-mesh for the density of states, spin-polarised): 73 s on 16 vCPUs (Intel Xeon).", "r²SCAN+SOC single point with density of states (26 atoms, 54 k-points, 432-point k-mesh for the density of states): 97 s on 16 vCPUs (AMD EPYC).", "Together these used 17 vCPU-hours."]}}